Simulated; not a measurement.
{"molecule": "MnMe(CO)3", "what": "How tricarbonyl(methyl)manganese ionises, takes up an electron and breaks into ions, in the gas", "formula": "C4H3MnO3", "ligands": {"Me": "methyl", "CO": "carbonyl"}, "about": "Each species is calculated as one molecule in vacuum, in its lowest form found. Molecules are chosen to fill series, and some have never been made.", "series": ["The ions of MMe(CO)3, in the gas", "The ions of Mn(CO)3X, in the gas", "The ions of MnMe(CO)ₙ, in the gas", "Ions by the loss of Me from MMe(CO)3, in the gas", "Ions by the loss of X from Mn(CO)3X, in the gas", "Ions by the loss of Me from MnMe(CO)ₙ, in the gas", "Ions by the loss of CO from MMe(CO)3, in the gas", "Ions by the loss of CO from Mn(CO)3X, in the gas", "Ions by the loss of CO from MnMe(CO)ₙ, in the gas"], "method": {"program": "PySCF 2.15.1, with density fitting. Our own code converges most of its orbitals, by direct minimisation, moves the atoms, and does some of its sums in a faster order.", "structures": "Relaxed in ωB97X-D3(BJ) and def2-TZVP (def2-SVP on C and H past 12 atoms), with core potentials beyond Kr, and with diffuse s and p functions for an anion. Differences of its forces gave the harmonic vibrations. Hirshfeld's charges and spins rest on spherical, spin-restricted Hartree–Fock atoms in their ground configurations, with fractional fillings.", "search": "A neutral's shapes, conformers and spins were searched with the learned potential OrbMol-v2, and then with DFT. Each ion was relaxed in its likely spins, first in def2-SVP, from the neutral's structure, from forms that the potential proposed and, with up to 8 atoms, from stretched and bent ones. It's the lowest form that any start reached, even if its bonds changed. Other isomers weren't searched for, and may lie lower.", "energies": "Differences of single points on those structures, with all electrons and scalar relativity (X2C), in x2c-TZVPPall with diffuse s, p and d functions (on H, x2c-TZVPall with a diffuse s). Each electronic state is the lowest found in ωB97X-D3(BJ), and the other methods start from it. Open shells are unrestricted, and so is a singlet where that was found to lower it. The main method is ωB97M-V, whose VV10 term is added after convergence, and B2GP-PLYP is a double hybrid. Each species has the spin that is lowest in ωB97M-V, unless all three other functionals put another lower. PBE0, and r²SCAN more so, tend to spread a hole or an extra electron too widely, which makes such ions too stable. An anion counts only if it holds its electron, in ωB97M-V and at its own structure, since the energy of one that doesn't depends on the basis.", "CCSD(T)": "On BHandHLYP's determinant of the same state, in x2c-QZVPPall with diffuse s to f functions (on H, x2c-TZVPPall with diffuse s and p). The empty orbitals are cut to the natural ones with fillings over about 10⁻⁴, and MP2 adds the rest. The valence is correlated, with the outer core of groups 1 to 12 and the filled d shell of groups 13 and 14. It isn't extrapolated to a complete basis.", "shared_terms": "Every method's value includes the same spin–orbit shift, from two-component X2C with Boettger's screening, in a split-valence basis, with 30% exact and 70% non-collinear Slater exchange, whose spin part is scaled where a transition metal's spin would otherwise change. In tests that scaling itself lowered a state by up to 0.14 eV (2% of an ionisation energy), and which states had it isn't recorded. The shift can also miss much of a degenerate level's lowering, which matters most in small radicals of heavy metals. Adiabatic values and thresholds are for 0 K, with the same unscaled zero-point energies. Vertical ones have none. An affinity is positive where the anion lies below the neutral.", "neutrals_whose_search_was_refined_in_PBE0-D3(BJ)_in_dft": ["Mn(CO)3", "CH3", "CO"]}, "checks_against_measurements": ["On 24 measured vertical ionisation energies of transition metals' compounds (d⁰ and d¹⁰ halides and oxides, metallocenes and two carbonyls), ωB97M-V is off by a mean of 0.22 eV (2.3%), which passes the limit of 5% that was set beforehand, as do its trends. It had no case like this one, so this counts as unchecked.", "On 23 measured adiabatic ionisation energies of transition metals' compounds (small oxides, carbonyls, Cp compounds and three monofluorides), ωB97M-V is off by a mean of 0.22 eV (2.9%), which passes the limit of 5% that was set beforehand, as do its trends. It had no case like this one, so this counts as unchecked.", "On 36 measured adiabatic electron affinities of transition metals' compounds (mostly oxides and carbonyls, with only two halides), ωB97M-V is off by a mean of 0.20 eV (9.8%), which passes the limit of 12% that was set beforehand, as do its trends. It had no case like this one, so this counts as unchecked.", "On 14 measured vertical detachment energies (two thirds of them of metal halides' closed-shell anions), ωB97M-V is off by a mean of 0.13 eV (2.7%), but that is too few to judge. It gave no value for 1 more. Its mean signed error is -2.0%, and its largest is 0.22 eV. Its differences between related molecules are 17% off, and 5 of the 5 that are clearly not zero have the right sign. The other methods' mean errors are PBE0-D3(BJ) 11.1% on 14, r²SCAN-D4 15.0% on 14, B2GP-PLYP-D3(BJ) 5.4% on 14, CCSD(T) 1.2% on 14.", "On 16 measured thresholds of dissociative ionisation (of halomethanes, three hydrides and three carbonyls), ωB97M-V is off by a mean of 0.25 eV (2.1%), which passes the limit of 3% that was set beforehand, as do its trends. It had no case like this one, so this counts as unchecked.", "Vertical affinities and the other thresholds have no check of their own."], "check_of_the_search": "120 of these molecules, of up to 25 atoms, were drawn at random and calculated again from other starts, with twice the search. Of 63 main-group ones, 59 kept their ionisation energies and adiabatic affinity within 0.05 eV (about 0.5% of an ionisation energy), and in 1 a value changed by over 0.2 eV or only one search found the ion. Of 57 with a transition metal, 54 kept their ionisation energies and adiabatic affinity within 0.05 eV (about 0.5% of an ionisation energy), and in none a value changed by over 0.2 eV or only one search found the ion.", "check_in_a_second_code": "Psi4 1.11 repeated ωB97M-V's single points for 56 small molecules drawn at random, from its own first guess and with no search for the electronic state. Of 99 adiabatic ionisation energies and affinities, 88 agree within 0.02 eV (about 0.2% of an ionisation energy, or 1% of an affinity), and 9 differ by over 0.1 eV. In 8 of those Psi4's total energies are the higher, as they would be if it stopped in a higher state. The median difference is 0.3 meV. ", "doubts": ["Some of these results are doubtful; see the notes after them."], "ionisation": {"vertical_ionisation_energy": {"eV": {"ωB97M-V": 8.29, "PBE0-D3(BJ)": 8.39, "r²SCAN-D4": 8.58, "B2GP-PLYP-D3(BJ)": 9.13, "CCSD(T)": 8.6}, "agreement": "They agree on its sign, and span 0.84 eV (10% of ωB97M-V's).", "of_which_eV": {"spin–orbit": 0.0}}, "adiabatic_ionisation_energy": {"eV": {"ωB97M-V": 6.37, "PBE0-D3(BJ)": 6.78, "r²SCAN-D4": 7.95, "B2GP-PLYP-D3(BJ)": 7.46, "CCSD(T)": 6.88}, "agreement": "They agree on its sign, and span 1.58 eV (25% of ωB97M-V's).", "of_which_eV": {"zero-point": -0.13, "spin–orbit": 0.0}}, "the_ion's_relaxation_from_the_neutral's_structure_in_ωB97M-V_eV": -1.79, "the_orbital_that_is_emptied_in_ωB97M-V": {"percent_on": {"Mn 3d": 78, "O 2p": 11, "C 2p": 9}, "rms_radius_Å": 1.4, "without_that_electron_it_is_a": "doublet"}}, "attachment": {"vertical_electron_affinity": {"eV": {"ωB97M-V": 1.16, "PBE0-D3(BJ)": 1.43, "r²SCAN-D4": 1.51, "B2GP-PLYP-D3(BJ)": 0.31, "CCSD(T)": 1.27}, "agreement": "They agree on its sign, and span 1.20 eV (103% of ωB97M-V's).", "of_which_eV": {"spin–orbit": 0.0}}, "adiabatic_electron_affinity": {"eV": {"ωB97M-V": 1.52, "PBE0-D3(BJ)": 1.81, "r²SCAN-D4": 1.96, "B2GP-PLYP-D3(BJ)": 0.72, "CCSD(T)": 1.72}, "agreement": "They agree on its sign, and span 1.24 eV (82% of ωB97M-V's).", "of_which_eV": {"zero-point": 0.04, "spin–orbit": 0.0}}, "anion's_vertical_detachment_energy": {"eV": {"ωB97M-V": 1.84, "PBE0-D3(BJ)": 2.12, "r²SCAN-D4": 2.21, "B2GP-PLYP-D3(BJ)": 1.03, "CCSD(T)": 2.0}, "agreement": "They agree on its sign, and span 1.18 eV (64% of ωB97M-V's).", "of_which_eV": {"spin–orbit": 0.0}}, "the_ion's_relaxation_from_the_neutral's_structure_in_ωB97M-V_eV": -0.32, "the_extra_electron's_orbital_in_the_relaxed_anion_in_ωB97M-V": {"percent_on": {"Mn 3d": 64, "C 2p": 16, "C 2s": 8, "O 2p": 7, "beyond the free atoms' filled and partly filled shells": 5}, "rms_radius_Å": 1.5, "without_that_electron_it_is_a": "singlet"}}, "breaking": {"a_threshold_is": "The least energy that an electron has to bring, for two parts at rest in their lowest forms. An ion can appear later than that, since no barrier or rate of breaking is calculated, and attachment happens only at the molecule's resonances, which aren't calculated either. A negative threshold means that the step gives out energy. To break a bond into neutrals or an ion pair, an electron usually has to excite the molecule first, which can take several eV more than the energy given. Only the breaks that are listed were calculated, and another, such as one within a ligand or the loss of H2 or HX, may need less.", "breaks": [{"parts": [{"species": "Mn(CO)3", "name": "tricarbonylmanganese", "spins": {"Mn(CO)3": "quartet", "Mn(CO)3⁺": "quintet", "Mn(CO)3⁻": "triplet"}, "in_ωB97M-V_eV": {"adiabatic ionisation energy": 6.24, "adiabatic electron affinity": 1.1}}, {"species": "CH3", "name": "methyl radical", "spins": {"CH3": "doublet", "CH3⁺": "singlet", "CH3⁻": "singlet"}, "in_ωB97M-V_eV": {"adiabatic ionisation energy": 9.74, "adiabatic electron affinity": 0.05}}], "thresholds": [{"bond dissociation energy at 0 K": "MnMe(CO)3 → Mn(CO)3 + CH3", "eV": {"ωB97M-V": 2.13, "PBE0-D3(BJ)": 1.86, "r²SCAN-D4": 2.14, "B2GP-PLYP-D3(BJ)": 2.99, "CCSD(T)": 2.53}, "agreement": "They agree on its sign, and span 1.13 eV (53% of ωB97M-V's).", "of_which_eV": {"zero-point": -0.2, "spin–orbit": 0.0}}, {"dissociative ionisation": "e⁻ + MnMe(CO)3 → Mn(CO)3⁺ + CH3 + 2 e⁻", "eV": {"ωB97M-V": 8.37, "PBE0-D3(BJ)": 8.54, "r²SCAN-D4": 9.44, "B2GP-PLYP-D3(BJ)": 9.45, "CCSD(T)": 9.08}, "agreement": "They agree on its sign, and span 1.08 eV (13% of ωB97M-V's).", "of_which_eV": {"zero-point": -0.23, "spin–orbit": 0.0}, "dissociation_energy_of_MnMe(CO)3⁺_into_these_in_ωB97M-V_eV": 2.0}, {"dissociative ionisation": "e⁻ + MnMe(CO)3 → Mn(CO)3 + CH3⁺ + 2 e⁻", "eV": {"ωB97M-V": 11.86, "PBE0-D3(BJ)": 11.85, "r²SCAN-D4": 12.29, "B2GP-PLYP-D3(BJ)": 12.77, "CCSD(T)": 12.34}, "agreement": "They agree on its sign, and span 0.92 eV (8% of ωB97M-V's).", "of_which_eV": {"zero-point": -0.16, "spin–orbit": 0.0}, "dissociation_energy_of_MnMe(CO)3⁺_into_these_in_ωB97M-V_eV": 5.49}, {"dissociative attachment": "e⁻ + MnMe(CO)3 → Mn(CO)3⁻ + CH3", "eV": {"ωB97M-V": 1.03, "PBE0-D3(BJ)": 0.5, "r²SCAN-D4": 0.47, "B2GP-PLYP-D3(BJ)": 2.35, "CCSD(T)": 1.21}, "agreement": "They agree on its sign, and span 1.88 eV (183% of ωB97M-V's).", "of_which_eV": {"zero-point": -0.2, "spin–orbit": 0.0}, "dissociation_energy_of_MnMe(CO)3⁻_into_these_in_ωB97M-V_eV": 2.55}, {"dissociative attachment": "e⁻ + MnMe(CO)3 → Mn(CO)3 + CH3⁻", "eV": {"ωB97M-V": 2.07, "PBE0-D3(BJ)": 1.93, "r²SCAN-D4": 2.27, "B2GP-PLYP-D3(BJ)": 3.04, "CCSD(T)": 2.48}, "agreement": "They agree on its sign, and span 1.11 eV (54% of ωB97M-V's).", "of_which_eV": {"zero-point": -0.23, "spin–orbit": 0.0}, "dissociation_energy_of_MnMe(CO)3⁻_into_these_in_ωB97M-V_eV": 3.59}, {"ion pair": "e⁻ + MnMe(CO)3 → Mn(CO)3⁺ + CH3⁻ + e⁻", "eV": {"ωB97M-V": 8.31, "PBE0-D3(BJ)": 8.61, "r²SCAN-D4": 9.57, "B2GP-PLYP-D3(BJ)": 9.5, "CCSD(T)": 9.03}, "agreement": "They agree on its sign, and span 1.26 eV (15% of ωB97M-V's).", "of_which_eV": {"zero-point": -0.26, "spin–orbit": 0.0}}]}, {"parts": [{"species": "MnMe(CO)2", "name": "dicarbonyl(methyl)manganese", "spins": {"MnMe(CO)2": "quintet", "MnMe(CO)2⁺": "sextet", "MnMe(CO)2⁻": "quartet"}, "in_ωB97M-V_eV": {"adiabatic ionisation energy": 6.39, "adiabatic electron affinity": 1.2}}, {"species": "CO", "name": "carbon monoxide", "spins": {"CO": "singlet", "CO⁺": "doublet"}, "in_ωB97M-V_eV": {"adiabatic ionisation energy": 14.21}, "notes": ["No form of CO⁻ was found that holds its electron and lies less than 1 eV above CO, in ωB97X-D3(BJ) and without zero-point energy."]}], "thresholds": [{"bond dissociation energy at 0 K": "MnMe(CO)3 → MnMe(CO)2 + CO", "eV": {"ωB97M-V": 0.57, "PBE0-D3(BJ)": 0.77, "r²SCAN-D4": 1.7, "B2GP-PLYP-D3(BJ)": 1.93, "CCSD(T)": 1.26}, "agreement": "They agree on its sign, and span 1.36 eV (239% of ωB97M-V's).", "of_which_eV": {"zero-point": -0.18, "spin–orbit": 0.0}}, {"dissociative ionisation": "e⁻ + MnMe(CO)3 → MnMe(CO)2⁺ + CO + 2 e⁻", "eV": {"ωB97M-V": 6.96, "PBE0-D3(BJ)": 7.4, "r²SCAN-D4": 8.64, "B2GP-PLYP-D3(BJ)": 8.06, "CCSD(T)": 7.5}, "agreement": "They agree on its sign, and span 1.68 eV (24% of ωB97M-V's).", "of_which_eV": {"zero-point": -0.18, "spin–orbit": 0.0}, "dissociation_energy_of_MnMe(CO)3⁺_into_these_in_ωB97M-V_eV": 0.59}, {"dissociative ionisation": "e⁻ + MnMe(CO)3 → MnMe(CO)2 + CO⁺ + 2 e⁻", "eV": {"ωB97M-V": 14.78, "PBE0-D3(BJ)": 14.74, "r²SCAN-D4": 15.53, "B2GP-PLYP-D3(BJ)": 15.95, "CCSD(T)": 15.26}, "agreement": "They agree on its sign, and span 1.21 eV (8% of ωB97M-V's).", "of_which_eV": {"zero-point": -0.18, "spin–orbit": 0.0}, "dissociation_energy_of_MnMe(CO)3⁺_into_these_in_ωB97M-V_eV": 8.41}, {"dissociative attachment": "e⁻ + MnMe(CO)3 → MnMe(CO)2⁻ + CO", "eV": {"ωB97M-V": -0.62, "PBE0-D3(BJ)": -0.6, "r²SCAN-D4": 0.05, "B2GP-PLYP-D3(BJ)": 0.76, "CCSD(T)": -0.09}, "agreement": "They disagree on its sign, and span 1.38 eV (223% of ωB97M-V's).", "of_which_eV": {"zero-point": -0.19, "spin–orbit": 0.0}, "dissociation_energy_of_MnMe(CO)3⁻_into_these_in_ωB97M-V_eV": 0.89}, {"ion pair": "e⁻ + MnMe(CO)3 → MnMe(CO)2⁻ + CO⁺ + e⁻", "eV": {"ωB97M-V": 13.59, "PBE0-D3(BJ)": 13.38, "r²SCAN-D4": 13.89, "B2GP-PLYP-D3(BJ)": 14.79, "CCSD(T)": 13.91}, "agreement": "They agree on its sign, and span 1.41 eV (10% of ωB97M-V's).", "of_which_eV": {"zero-point": -0.19, "spin–orbit": 0.0}}]}], "notes": ["In ωB97M-V the lowest dissociative ionisation here is e⁻ + MnMe(CO)3 → MnMe(CO)2⁺ + CO + 2 e⁻, at 6.96 eV. It's the lowest in the other methods too.", "In ωB97M-V the lowest dissociative attachment here is e⁻ + MnMe(CO)3 → MnMe(CO)2⁻ + CO, at -0.62 eV. It's the lowest in the other methods too."]}, "structures": [{"species": "MnMe(CO)3", "spin": "singlet", "spins_relaxed": ["singlet", "triplet", "quintet"], "electronic_energies_of_other_low_spins_over_this_one_eV": {"triplet": {"ωB97M-V": 0.06, "PBE0-D3(BJ)": -0.04, "r²SCAN-D4": 0.32, "B2GP-PLYP-D3(BJ)": 0.86}, "quintet": {"ωB97M-V": 0.23, "PBE0-D3(BJ)": 0.21, "r²SCAN-D4": 0.73, "B2GP-PLYP-D3(BJ)": 1.54}}, "starts_relaxed": {"by the learned potential": 54, "by DFT": 4}, "in_ωB97X-D3(BJ)": {"parts": [{"part": "Mn", "count": 1, "Hirshfeld_charge_e": 0.2}, {"part": "Me", "count": 1, "distances_Å": {"Mn–C": 1.963}, "Hirshfeld_charge_e": -0.15}, {"part": "CO", "count": 1, "distances_Å": {"Mn–C": 1.852}, "Hirshfeld_charge_e": -0.03}, {"part": "CO", "count": 2, "distances_Å": {"Mn–C": 1.79}, "Hirshfeld_charge_e": -0.01}], "angles_degrees": {"C–Mn–C": [90, 93, 101, 160]}, "zero_point_energy_eV": 1.635, "atoms_Å": "Mn 0.000 0.000 0.000; C 0.922 -0.984 -1.426; H 0.104 -1.540 -1.921; H 1.759 -1.668 -1.294; H 1.242 -0.186 -2.122; C -1.198 1.137 0.838; O -1.930 1.836 1.363; C -0.224 -1.301 1.208; O -0.312 -2.155 1.960; C 1.398 0.616 0.932; O 2.321 0.954 1.511"}}, {"species": "MnMe(CO)3⁺", "spin": "sextet", "⟨S²⟩_in_ωB97M-V": 8.77, "spins_relaxed": ["doublet", "quartet", "sextet"], "electronic_energies_of_other_low_spins_over_this_one_eV": {"quartet": {"ωB97M-V": 0.42, "PBE0-D3(BJ)": 0.23, "r²SCAN-D4": -0.16, "B2GP-PLYP-D3(BJ)": 0.4}}, "starts_relaxed": {"by the learned potential": 44, "by DFT": 5}, "in_ωB97X-D3(BJ)": {"parts": [{"part": "Mn", "count": 1, "Hirshfeld_charge_e": 0.45, "Hirshfeld_spin": 4.6}, {"part": "Me", "count": 1, "distances_Å": {"Mn–C": 2.018}, "Hirshfeld_charge_e": -0.15, "Hirshfeld_spin": 0.13}, {"part": "CO", "count": 3, "distances_Å": {"Mn–C": 2.343}, "Hirshfeld_charge_e": 0.23, "Hirshfeld_spin": 0.09}], "angles_degrees": {"C–Mn–C": [100, 101, 117, 118]}, "zero_point_energy_eV": 1.503, "atoms_Å": "Mn 0.000 0.000 0.000; C 1.989 -0.187 -0.286; H 2.297 -1.238 -0.282; H 2.296 0.240 -1.247; H 2.558 0.325 0.496; C -1.399 -1.029 -1.573; O -1.957 -1.559 -2.380; C -0.923 -0.844 1.980; O -1.257 -1.278 2.951; C -0.902 2.165 0.022; O -1.218 3.235 0.016"}}, {"species": "MnMe(CO)3⁻", "spin": "doublet", "⟨S²⟩_in_ωB97M-V": 0.78, "spins_relaxed": ["doublet", "quartet"], "electronic_energies_of_other_low_spins_over_this_one_eV": {"quartet": {"ωB97M-V": 0.24, "PBE0-D3(BJ)": 0.28, "r²SCAN-D4": 0.45, "B2GP-PLYP-D3(BJ)": 0.86}}, "starts_relaxed": {"by the learned potential": 40, "by DFT": 6}, "in_ωB97X-D3(BJ)": {"parts": [{"part": "Mn", "count": 1, "Hirshfeld_charge_e": 0.0, "Hirshfeld_spin": 0.9}, {"part": "Me", "count": 1, "distances_Å": {"Mn–C": 2.063}, "Hirshfeld_charge_e": -0.33, "Hirshfeld_spin": 0.04}, {"part": "CO", "count": 1, "distances_Å": {"Mn–C": 1.788}, "Hirshfeld_charge_e": -0.24, "Hirshfeld_spin": -0.05}, {"part": "CO", "count": 2, "distances_Å": {"Mn–C": 1.785}, "Hirshfeld_charge_e": -0.22, "Hirshfeld_spin": 0.06}], "angles_degrees": {"C–Mn–C": [91, 101, 105, 155]}, "zero_point_energy_eV": 1.592, "atoms_Å": "Mn 0.000 0.000 0.000; C 1.751 -0.371 1.024; H 2.475 -0.872 0.361; H 1.574 -1.033 1.887; H 2.250 0.526 1.412; C -1.439 -0.458 -0.958; O -2.369 -0.778 -1.581; C 0.411 1.272 -1.182; O 0.619 2.180 -1.879; C -1.025 0.923 1.131; O -1.669 1.623 1.801"}}], "notes_on_the_results": {"doubts": ["ωB97M-V is 0.72 eV from CCSD(T) for e⁻ + MnMe(CO)3 → Mn(CO)3⁺ + CH3⁻ + e⁻ (and over 0.35 eV for the adiabatic ionisation energy and 8 more thresholds), so the main value is unsure.", "CCSD(T) is unsure, since its triples move it by 1.72 eV for e⁻ + MnMe(CO)3 → MnMe(CO)2⁺ + CO + 2 e⁻ (and over 0.6 eV for the adiabatic ionisation energy and 9 more thresholds).", "The double hybrid lies 1.32 eV outside the other functionals' range for e⁻ + MnMe(CO)3 → Mn(CO)3⁻ + CH3 (and over 0.6 eV for the adiabatic electron affinity, the anion's vertical detachment energy, the vertical electron affinity and 4 more thresholds). Either side may be wrong, as where one determinant describes a species badly.", "The methods disagree on the spin of MnMe(CO)3: the triplet is lower in PBE0-D3(BJ), by up to 0.04 eV. The relaxed MnMe(CO)3 is taken as the singlet in every method.", "The methods disagree on the spin of MnMe(CO)3⁺: the quartet is lower in r²SCAN-D4, by up to 0.16 eV. The relaxed MnMe(CO)3⁺ is taken as the sextet in every method.", "In the reference determinant of CCSD(T), MnMe(CO)3⁻ is a mixture of spins (⟨S²⟩ is 1.29, against 0.75 for a pure doublet), which makes CCSD(T) and B2GP-PLYP-D3(BJ) less sure.", "In the reference determinant of CCSD(T), Mn(CO)3 is a mixture of spins (⟨S²⟩ is 4.18, against 3.75 for a pure quartet), which makes CCSD(T) and B2GP-PLYP-D3(BJ) less sure.", "The quintet of Mn(CO)3⁻ lies too close to its triplet to be sure of its spin.", "The methods disagree on the spin of Mn(CO)3⁻: the singlet is lower in B2GP-PLYP-D3(BJ), by up to 0.24 eV. The relaxed Mn(CO)3⁻ is taken as the triplet in every method.", "In ωB97M-V, Mn(CO)3⁻ is a mixture of spins (⟨S²⟩ is 2.85, against 2.00 for a pure triplet), and no energy is corrected for that.", "In the reference determinant of B2GP-PLYP-D3(BJ), MnMe(CO)2 is a mixture of spins (⟨S²⟩ is 6.60, against 6.00 for a pure quintet), which makes B2GP-PLYP-D3(BJ) less sure.", "In ωB97M-V, MnMe(CO)2⁻ is a mixture of spins (⟨S²⟩ is 4.56, against 3.75 for a pure quartet), and no energy is corrected for that.", "In the reference determinant of CCSD(T), MnMe(CO)3⁻ at the neutral's structure is a mixture of spins (⟨S²⟩ is 1.34, against 0.75 for a pure doublet), which makes CCSD(T) and B2GP-PLYP-D3(BJ) less sure."]}, "run_times": ["search over shapes, conformers and spins, with the learned potential OrbMol-v2, 2 runs (9 to 11 atoms): 30 to 47 s each on 4 vCPUs (AMD EPYC).", "ωB97X-D3(BJ) relaxations of a neutral species, with its vibrations, and its single points in four functionals and with spin–orbit coupling, and its ions at that structure, its Hartree–Fock orbitals and its dipole in small fields, in PySCF, 2 runs (7 to 11 atoms): 1,065 to 1,746 s each on 8 vCPUs (AMD EPYC).", "CCSD(T) in a quadruple-zeta basis, in PySCF, 6 runs (11 atoms): 847 to 10,530 s each on 32 vCPUs (AMD EPYC, Intel Xeon).", "search over the ions' shapes, conformers and spins, with the learned potential OrbMol-v2, 4 runs (4 to 11 atoms): 24 to 105 s each on 4 vCPUs (AMD EPYC).", "ωB97X-D3(BJ) relaxations of a cation, with its vibrations, and its single points in four functionals and with spin–orbit coupling, in PySCF, 2 runs (7 to 11 atoms): 1,126 to 1,369 s each on 8 vCPUs (AMD EPYC).", "ωB97X-D3(BJ) relaxations of an anion, with its vibrations, and its single points in four functionals and with spin–orbit coupling, in PySCF, 2 runs (7 to 11 atoms): 2,349 to 4,107 s each on 8 vCPUs (AMD EPYC).", "CCSD(T) in a quadruple-zeta basis, in PySCF, 12 runs (7 to 9 atoms): 1,390 to 3,728 s each on 16 vCPUs (AMD EPYC, Intel Xeon).", "ωB97X-D3(BJ) relaxations of a neutral species, with its vibrations, and its single points in four functionals and with spin–orbit coupling, and its ions at that structure, its Hartree–Fock orbitals and its dipole in small fields, in PySCF, 3 runs (2 to 9 atoms): 21 to 1,378 s each on 4 vCPUs (AMD EPYC).", "CCSD(T) in a quadruple-zeta basis, in PySCF, 5 runs (2 to 4 atoms): 7 to 14 s each on 4 vCPUs (AMD EPYC).", "ωB97X-D3(BJ) relaxations of a cation, with its vibrations, and its single points in four functionals and with spin–orbit coupling, in PySCF, 3 runs (2 to 9 atoms): 17 to 1,302 s each on 4 vCPUs (AMD EPYC).", "ωB97X-D3(BJ) relaxations of an anion, with its vibrations, and its single points in four functionals and with spin–orbit coupling, in PySCF, 2 runs (4 to 9 atoms): 29 to 1,815 s each on 4 vCPUs (AMD EPYC).", "ωB97X-D3(BJ) relaxations of an anion, in PySCF (2 atoms): 14 s on 4 vCPUs (AMD EPYC)."]}